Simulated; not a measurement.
{"material": "CuSe₂ on H-terminated diamond(110)", "family": "contacts to diamond", "design": {"semiconductor": "diamond", "face": "(110)", "contact": "CuSe2", "termination": "H"}, "name": "CuSe₂ on H-terminated diamond(110)", "semiconductor": "diamond", "semiconductor_face": "(110)", "contact": "CuSe2", "contact_structure": "relaxed from COD 4105298", "contact_space_group": "Pnnm", "spin": "none, so any magnetic order is left out", "terminating_element": "H", "segregated_element": null, "method": "Periodic cells of alternating semiconductor and contact, each with two interfaces and its own orientation of the contact, which takes the strain. The learned potential PET-MAD chose each cell's endings and arrangement. Our DFT code then relaxed all but the semiconductor's middle in r²SCAN (PAW, 480 eV). A barrier joins r²SCAN's Fermi level to the bulk's HSE06 band edges through the electrostatic potential in that middle, with spin–orbit coupling in the valence edge. It and the interface energy are means of the cell's two interfaces. The interface energy is against the bulk semiconductor and the strained contact, whose strain energy is the learned potential's, at the chemical potentials given, which are in the middle of any range that is left free, and against the pure element for any added atoms. That with no reservoir has each cell at the potentials that favour it least, of those that the two crystals allow. A relaxation has settled once its forces are under 0.12 eV/Å and the next step promises under 0.03 eV, or once they are under 0.35 eV/Å and two steps have gained under 0.03 eV.", "check_against_measurements": {"summary": "This method failed its comparison with measurements on such contacts. Against published hole barriers of 38 contacts on bare or terminated diamond, it was 0.62 eV off (root mean square), and 0.31 eV too high on average. The difference between two contacts or terminations was 0.66 eV off, which ties with the 0.67 eV of predicting none. Compounds and interface energies are unchecked. That comparison came before terminated faces were made to keep their order, and a rerun of most of those cases was no better. The calculated gap is 5.30 eV, against a measured 5.47 (as quoted by Baumann and Nemanich, Journal of Applied Physics 83, 2072, 1998). So these values are this method's, and aren't known to be a real contact's.", "properties": {}}, "notes": ["the interface energy includes the added atoms' binding, against their own gas or crystal, so it can be negative", "every interface is clean and at 0 K; the search lets the outer 3 to 4 Å of each crystal mix, which for a reactive metal can take up most or all of the contact, as that may be only 11 Å thick", "the search is short and can miss the lowest arrangement, and the barriers have no image lowering or band bending", "the k-mesh is shifted to leave out the zone's centre, so states at a band's very edge aren't sampled; a negative barrier means that the Fermi level lies in the band, and its size is rough", "VASP supplied the band edges' small steps from the k-mesh to the true extrema, and the spin–orbit shift", "each face has one terminating atom for each of its outer atoms, and the search favoured arrangements that keep that layer on it under the contact"], "caution": "Some of these results are doubtful; see the notes after them.", "electron_barrier_eV": 4.93, "hole_barrier_eV": 0.37, "hse06_band_gap_eV": 5.3, "interface_energy_J_per_m2": -0.76, "interface_energy_with_no_reservoir_J_per_m2": -0.76, "values_are": "means over the cells", "cells_without_a_result": 0, "barrier_standard_error_eV": 0.1, "barrier_standard_error_is": "from the 0.14 eV by which such a contact's cells usually scatter", "chemical_potentials_against_the_elements_eV": {"C": 0.0, "Cu": -0.2, "Se": -0.1}, "cells": [{"contact_face": "(010)", "contact_strains_percent": [0.2, -5.6], "area_angstrom2": 35.9, "formula": "C104H16Cu10Se20", "electron_barrier_eV": 4.96, "hole_barrier_eV": 0.34, "interface_energy_J_per_m2": -0.75, "rough_electron_barriers_at_the_semiconductors_upper_and_lower_faces_from_the_field_in_its_middle_eV": [5.04, 4.87], "k_mesh": [6, 6, 1], "largest_force_eV_per_angstrom": 0.242, "relaxation_settled": true, "thickest_mixed_layer_angstrom": 0.0, "contact_atoms": 30, "contact_atoms_over_3.6_angstrom_from_the_semiconductors": 30, "structure_from_the_learned_potential": {"lattice_angstrom": [[5.035, 3.561, 0.0], [-5.035, 3.561, 0.0], [-2.685, -1.965, 37.098]], "species": ["Se", "Se", "Se", "Se", "Cu", "Cu", "Se", "Se", "H", "H", "H", "H", "H", "H", "H", "H", "C", "C", "C", "C", "C", "C", "C", "C", "C", "C", "C", "C", "C", "C", "C", "C", "C", "C", "C", "C", "C", "C", "C", "C", "C", "C", "C", "C", "C", "C", "C", "C", "C", "C", "C", "C", "C", "C", "C", "C", "C", "C", "C", "C", "C", "C", "C", "C", "C", "C", "C", "C", "C", "C", "C", "C", "C", "C", "C", "C", "C", "C", "C", "C", "C", "C", "C", "C", "C", "C", "C", "C", "C", "C", "C", "C", "C", "C", "C", "C", "C", "C", "C", "C", "C", "C", "C", "C", "C", "C", "C", "C", "C", "C", "C", "C", "C", "C", "C", "C", "C", "C", "C", "C", "H", "H", "H", "H", "H", "H", "H", "H", "Se", "Se", "Cu", "Cu", "Se", "Se", "Se", "Se", "Cu", "Cu", "Se", "Se", "Se", "Se", "Cu", "Cu", "Se", "Se", "Se", "Se", "Cu", "Cu"], "cartesian_positions_angstrom": [[-0.148, 1.482, -15.226], [-0.148, 5.042, -15.226], [2.39, 3.263, -13.236], [-2.645, 3.263, -13.235], [0.714, 1.487, -12.863], [0.714, 5.047, -12.863], [4.351, 3.264, -11.922], [-0.684, 3.264, -11.922], [1.261, 1.462, -9.065], [2.524, 2.98, -9.068], [-1.257, 1.458, -9.065], [1.254, 5.016, -9.066], [-0.016, 6.543, -9.061], [-1.266, 5.014, -9.063], [-2.503, 2.982, -9.064], [-0.008, 2.971, -9.056], [-0.001, 0.018, -8.148], [-2.518, 3.574, -8.147], [-3.774, 4.428, -8.147], [2.516, 3.575, -8.152], [1.257, 4.426, -8.146], [3.774, 4.426, -8.147], [-1.262, 4.425, -8.145], [-0.002, 3.574, -8.147], [1.262, 1.778, -6.919], [-2.516, 2.664, -6.916], [1.26, 5.341, -6.918], [0.003, 6.227, -6.921], [2.523, 2.666, -6.919], [-1.259, 1.778, -6.918], [0.0, 2.66, -6.921], [-1.253, 5.34, -6.92], [-2.516, 3.56, -5.661], [-3.776, 4.449, -5.658], [-0.0, 3.554, -5.664], [1.259, 4.447, -5.66], [3.778, 4.45, -5.66], [-5.035, 3.558, -5.664], [2.52, 3.56, -5.66], [-1.258, 4.449, -5.663], [1.259, 1.78, -4.404], [-2.518, 2.67, -4.406], [2.518, 2.669, -4.406], [1.26, 5.34, -4.406], [-1.259, 1.781, -4.404], [-1.258, 5.339, -4.406], [0.001, 2.671, -4.401], [0.001, 6.231, -4.404], [-2.518, 3.561, -3.147], [1.259, 4.451, -3.147], [0.0, 0.0, -3.147], [-1.259, 4.451, -3.147], [0.0, 3.561, -3.147], [-1.259, 0.89, -3.147], [2.518, 3.561, -3.147], [1.259, 0.89, -3.147], [-1.259, 5.341, -1.888], [-2.518, 2.67, -1.888], [1.259, 1.78, -1.888], [0.0, 6.231, -1.888], [1.259, 5.341, -1.888], [0.0, 2.67, -1.888], [-1.259, 1.78, -1.888], [2.518, 2.67, -1.888], [0.0, 0.0, -0.629], [-1.259, 4.451, -0.629], [2.518, 3.561, -0.629], [1.259, 0.89, -0.629], [-2.518, 3.561, -0.629], [1.259, 4.451, -0.629], [0.0, 3.561, -0.629], [-1.259, 0.89, -0.629], [1.259, 1.78, 0.629], [0.0, 6.231, 0.629], [-1.259, 1.78, 0.629], [2.518, 2.67, 0.629], [-1.259, 5.341, 0.629], [-2.518, 2.67, 0.629], [1.259, 5.341, 0.629], [0.0, 2.67, 0.629], [2.518, 3.561, 1.888], [1.259, 0.89, 1.888], [0.0, 3.561, 1.888], [-1.259, 0.89, 1.888], [0.0, 0.0, 1.888], [-1.259, 4.451, 1.888], [-2.518, 3.561, 1.888], [1.259, 4.451, 1.888], [-1.259, 1.78, 3.147], [2.518, 2.67, 3.147], [1.259, 5.341, 3.147], [0.0, 2.67, 3.147], [1.259, 1.78, 3.147], [0.0, 6.231, 3.147], [-1.259, 5.341, 3.147], [-2.518, 2.67, 3.147], [2.519, 3.558, 4.406], [0.003, 3.557, 4.406], [0.004, -0.001, 4.404], [-1.258, 4.448, 4.401], [1.261, 4.452, 4.404], [-2.518, 3.556, 4.407], [-3.773, 4.454, 4.406], [3.778, 4.451, 4.402], [1.26, 1.783, 5.666], [-1.259, 5.343, 5.657], [-1.259, 1.782, 5.66], [1.26, 5.342, 5.664], [2.519, 2.667, 5.664], [0.001, 6.227, 5.661], [0.0, 2.666, 5.664], [-2.517, 2.666, 5.666], [-3.777, 4.428, 6.891], [-2.515, 3.58, 6.893], [-1.258, 4.435, 6.887], [3.778, 4.433, 6.888], [-0.001, 0.015, 6.891], [-0.002, 3.578, 6.893], [2.521, 3.579, 6.893], [1.259, 4.428, 6.891], [1.254, 1.461, 7.807], [-1.256, 1.468, 7.803], [-1.255, 5.03, 7.801], [-2.515, 2.984, 7.809], [1.254, 5.022, 7.806], [-0.002, 2.99, 7.813], [-0.002, 6.548, 7.811], [2.524, 2.984, 7.81], [-0.418, 4.85, 10.674], [-0.418, 1.29, 10.673], [-1.822, 3.071, 11.602], [3.213, 3.071, 11.602], [1.54, 4.85, 11.984], [1.54, 1.29, 11.983], [4.085, 3.073, 13.964], [-0.95, 3.073, 13.964], [0.64, 1.294, 14.623], [0.64, 4.855, 14.623], [2.203, 3.073, 15.367], [-2.832, 3.073, 15.367], [-0.305, 1.296, 17.207], [-0.305, 4.857, 17.207], [-1.894, 3.078, 17.917], [3.142, 3.078, 17.917], [1.554, 1.295, 18.632], [1.554, 4.855, 18.632], [-0.95, 3.079, 20.468], [4.086, 3.079, 20.468], [0.614, 1.3, 21.208], [0.614, 4.86, 21.208]]}, "structure_relaxed_in_r2scan": {"lattice_angstrom": [[5.035, 3.561, 0.0], [-5.035, 3.561, 0.0], [-2.673, -1.954, 37.323]], "species": ["Se", "Se", "Se", "Se", "Cu", "Cu", "Se", "Se", "H", "H", "H", "H", "H", "H", "H", "H", "C", "C", "C", "C", "C", "C", "C", "C", "C", "C", "C", "C", "C", "C", "C", "C", "C", "C", "C", "C", "C", "C", "C", "C", "C", "C", "C", "C", "C", "C", "C", "C", "C", "C", "C", "C", "C", "C", "C", "C", "C", "C", "C", "C", "C", "C", "C", "C", "C", "C", "C", "C", "C", "C", "C", "C", "C", "C", "C", "C", "C", "C", "C", "C", "C", "C", "C", "C", "C", "C", "C", "C", "C", "C", "C", "C", "C", "C", "C", "C", "C", "C", "C", "C", "C", "C", "C", "C", "C", "C", "C", "C", "C", "C", "C", "C", "C", "C", "C", "C", "C", "C", "C", "C", "H", "H", "H", "H", "H", "H", "H", "H", "Se", "Se", "Cu", "Cu", "Se", "Se", "Se", "Se", "Cu", "Cu", "Se", "Se", "Se", "Se", "Cu", "Cu", "Se", "Se", "Se", "Se", "Cu", "Cu"], "cartesian_positions_angstrom": [[-0.182, 1.471, -15.268], [-0.182, 5.032, -15.268], [2.276, 3.252, -13.08], [-2.759, 3.252, -13.082], [0.642, 1.471, -12.844], [0.642, 5.033, -12.844], [4.343, 3.252, -11.9], [-0.692, 3.252, -11.901], [1.255, 1.463, -9.074], [2.516, 2.992, -9.071], [-1.26, 1.458, -9.077], [1.253, 5.022, -9.077], [-0.011, 6.551, -9.064], [-1.261, 5.018, -9.075], [-2.514, 2.995, -9.073], [-0.007, 2.983, -9.064], [-0.005, 0.019, -8.148], [-2.519, 3.582, -8.154], [-3.78, 4.43, -8.158], [2.513, 3.583, -8.154], [1.252, 4.432, -8.158], [3.774, 4.432, -8.157], [-1.26, 4.432, -8.154], [-0.004, 3.578, -8.15], [1.252, 1.782, -6.927], [-2.522, 2.664, -6.925], [1.256, 5.342, -6.926], [-0.003, 6.223, -6.923], [2.512, 2.663, -6.927], [-1.264, 1.784, -6.925], [-0.005, 2.665, -6.922], [-1.264, 5.344, -6.922], [-2.521, 3.56, -5.668], [-3.779, 4.45, -5.664], [-0.001, 3.561, -5.663], [1.259, 4.451, -5.664], [3.772, 4.451, -5.665], [-5.04, 3.561, -5.666], [2.516, 3.559, -5.669], [-1.262, 4.448, -5.664], [1.254, 1.779, -4.405], [-2.518, 2.671, -4.409], [2.51, 2.672, -4.408], [1.256, 5.344, -4.405], [-1.26, 1.78, -4.406], [-1.265, 5.343, -4.408], [-0.002, 2.67, -4.405], [-0.004, 6.232, -4.406], [-2.518, 3.561, -3.147], [1.259, 4.451, -3.147], [0.0, 0.0, -3.147], [-1.259, 4.451, -3.147], [0.0, 3.561, -3.147], [-1.259, 0.89, -3.147], [2.518, 3.561, -3.147], [1.259, 0.89, -3.147], [-1.259, 5.341, -1.888], [-2.518, 2.67, -1.888], [1.259, 1.78, -1.888], [0.0, 6.231, -1.888], [1.259, 5.341, -1.888], [0.0, 2.67, -1.888], [-1.259, 1.78, -1.888], [2.518, 2.67, -1.888], [0.0, 0.0, -0.629], [-1.259, 4.451, -0.629], [2.518, 3.561, -0.629], [1.259, 0.89, -0.629], [-2.518, 3.561, -0.629], [1.259, 4.451, -0.629], [0.0, 3.561, -0.629], [-1.259, 0.89, -0.629], [1.259, 1.78, 0.629], [0.0, 6.231, 0.629], [-1.259, 1.78, 0.629], [2.518, 2.67, 0.629], [-1.259, 5.341, 0.629], [-2.518, 2.67, 0.629], [1.259, 5.341, 0.629], [0.0, 2.67, 0.629], [2.518, 3.561, 1.888], [1.259, 0.89, 1.888], [0.0, 3.561, 1.888], [-1.259, 0.89, 1.888], [0.0, 0.0, 1.888], [-1.259, 4.451, 1.888], [-2.518, 3.561, 1.888], [1.259, 4.451, 1.888], [-1.259, 1.78, 3.147], [2.518, 2.67, 3.147], [1.259, 5.341, 3.147], [0.0, 2.67, 3.147], [1.259, 1.78, 3.147], [0.0, 6.231, 3.147], [-1.259, 5.341, 3.147], [-2.518, 2.67, 3.147], [2.516, 3.561, 4.406], [-0.001, 3.563, 4.402], [-0.001, -0.0, 4.406], [-1.259, 4.452, 4.406], [1.258, 4.451, 4.406], [-2.519, 3.564, 4.404], [-3.779, 4.451, 4.404], [3.776, 4.449, 4.403], [1.258, 1.785, 5.664], [-1.258, 5.345, 5.667], [-1.26, 1.786, 5.661], [1.256, 5.346, 5.666], [2.518, 2.668, 5.668], [-0.001, 6.23, 5.668], [-0.001, 2.668, 5.663], [-2.52, 2.668, 5.664], [-3.778, 4.438, 6.899], [-2.52, 3.583, 6.894], [-1.26, 4.433, 6.895], [3.777, 4.442, 6.895], [-0.002, 0.025, 6.896], [-0.0, 3.582, 6.892], [2.52, 3.587, 6.894], [1.259, 4.436, 6.898], [1.252, 1.472, 7.814], [-1.256, 1.477, 7.808], [-1.26, 5.03, 7.807], [-2.516, 2.994, 7.813], [1.258, 5.03, 7.813], [-0.001, 2.986, 7.807], [-0.002, 6.551, 7.811], [2.52, 2.996, 7.812], [-0.422, 4.862, 10.608], [-0.423, 1.301, 10.61], [-1.759, 3.082, 11.556], [3.277, 3.081, 11.556], [1.636, 4.862, 11.802], [1.635, 1.302, 11.804], [4.119, 3.081, 13.952], [-0.916, 3.081, 13.952], [0.641, 1.3, 14.618], [0.641, 4.861, 14.62], [2.157, 3.081, 15.304], [-2.878, 3.081, 15.304], [-0.355, 1.299, 17.347], [-0.355, 4.86, 17.347], [-1.892, 3.079, 18.0], [3.143, 3.079, 18.0], [1.605, 1.299, 18.668], [1.605, 4.859, 18.668], [-0.892, 3.078, 20.71], [4.144, 3.078, 20.71], [0.654, 1.298, 21.314], [0.654, 4.858, 21.315]]}}, {"contact_face": "(010)", "contact_strains_percent": [0.2, -5.6], "area_angstrom2": 53.8, "formula": "C180H24Cu15Se30", "electron_barrier_eV": 4.9, "hole_barrier_eV": 0.39, "interface_energy_J_per_m2": -0.77, "rough_electron_barriers_at_the_semiconductors_upper_and_lower_faces_from_the_field_in_its_middle_eV": [4.98, 4.83], "k_mesh": [4, 4, 1], "largest_force_eV_per_angstrom": 0.208, "relaxation_settled": true, "thickest_mixed_layer_angstrom": 0.0, "contact_atoms": 45, "contact_atoms_over_3.6_angstrom_from_the_semiconductors": 45, "structure_from_the_learned_potential": {"lattice_angstrom": [[5.035, 3.561, 0.0], [-5.035, 7.121, 0.0], [-0.856, -1.34, 39.651]], "species": ["Se", "Se", "Se", "Se", "Se", "Se", "Cu", "Cu", "Cu", "Se", "Se", "Se", "H", "H", "H", "H", "H", "H", "H", "H", "H", "H", "H", "H", "C", "C", "C", "C", "C", "C", "C", "C", "C", "C", "C", "C", "C", "C", "C", "C", "C", "C", "C", "C", "C", "C", "C", "C", "C", "C", "C", "C", "C", "C", "C", "C", "C", "C", "C", "C", "C", "C", "C", "C", "C", "C", "C", "C", "C", "C", "C", "C", "C", "C", "C", "C", "C", "C", "C", "C", "C", "C", "C", "C", "C", "C", "C", "C", "C", "C", "C", "C", "C", "C", "C", "C", "C", "C", "C", "C", "C", "C", "C", "C", "C", "C", "C", "C", "C", "C", "C", "C", "C", "C", "C", "C", "C", "C", "C", "C", "C", "C", "C", "C", "C", "C", "C", "C", "C", "C", "C", "C", "C", "C", "C", "C", "C", "C", "C", "C", "C", "C", "C", "C", "C", "C", "C", "C", "C", "C", "C", "C", "C", "C", "C", "C", "C", "C", "C", "C", "C", "C", "C", "C", "C", "C", "C", "C", "C", "C", "C", "C", "C", "C", "C", "C", "C", "C", "C", "C", "C", "C", "C", "C", "C", "C", "C", "C", "C", "C", "C", "C", "C", "C", "C", "C", "C", "C", "C", "C", "C", "C", "C", "C", "H", "H", "H", "H", "H", "H", "H", "H", "H", "H", "H", "H", "Se", "Se", "Se", "Cu", "Cu", "Cu", "Se", "Se", "Se", "Se", "Se", "Se", "Cu", "Cu", "Cu", "Se", "Se", "Se", "Se", "Se", "Se", "Cu", "Cu", "Cu", "Se", "Se", "Se", "Se", "Se", "Se", "Cu", "Cu", "Cu"], "cartesian_positions_angstrom": [[1.988, 5.593, -16.499], [0.309, 0.845, -16.496], [-1.37, 6.782, -16.491], [-0.523, 3.835, -14.526], [1.155, 8.579, -14.507], [2.837, 2.648, -14.506], [2.274, 6.403, -14.144], [0.596, 1.664, -14.137], [-1.079, 7.594, -14.118], [-3.229, 6.867, -13.199], [0.129, 5.666, -13.198], [3.487, 4.495, -13.193], [2.523, 6.803, -10.323], [1.264, 1.199, -10.326], [-1.255, 4.77, -10.324], [1.258, 4.765, -10.32], [1.261, 8.332, -10.327], [-0.002, 3.252, -10.325], [-0.005, 6.812, -10.319], [-1.258, 8.321, -10.328], [-2.52, 6.812, -10.32], [0.005, 10.377, -10.331], [2.531, 3.254, -10.318], [3.781, 4.759, -10.313], [2.518, 6.213, -9.403], [1.258, 5.36, -9.405], [1.262, 1.798, -9.412], [0.002, 2.651, -9.412], [-1.262, 5.36, -9.406], [-0.003, 6.212, -9.407], [-3.777, 5.363, -9.408], [2.521, 2.652, -9.409], [-2.519, 6.217, -9.406], [0.001, 9.781, -9.416], [-1.255, 8.919, -9.413], [-1.258, 1.802, -9.405], [1.259, 8.011, -8.178], [-1.259, 4.448, -8.178], [-3.775, 8.01, -8.183], [-2.519, 3.564, -8.175], [0.003, 7.123, -8.178], [1.26, 4.446, -8.178], [0.0, 10.687, -8.183], [2.52, 3.563, -8.179], [3.776, 4.448, -8.181], [-0.001, 3.56, -8.18], [-2.514, 7.126, -8.176], [-1.254, 8.009, -8.182], [1.262, 1.781, -6.921], [2.513, 6.231, -6.916], [-1.263, 5.341, -6.92], [-0.004, 6.232, -6.92], [3.775, 5.341, -6.922], [1.26, 8.904, -6.918], [2.521, 2.674, -6.918], [0.0, 9.797, -6.922], [1.254, 5.341, -6.92], [-2.518, 6.236, -6.916], [-0.0, 2.668, -6.921], [-1.257, 8.901, -6.923], [-0.003, 0.003, -5.665], [2.518, 3.565, -5.662], [-0.001, 3.556, -5.665], [-2.517, 7.126, -5.662], [-3.78, 8.012, -5.663], [-0.003, 7.123, -5.661], [3.776, 4.453, -5.663], [2.514, 7.122, -5.66], [1.257, 8.014, -5.662], [1.257, 4.45, -5.663], [-1.26, 4.451, -5.661], [-1.26, 8.017, -5.664], [0.001, 9.794, -4.41], [0.001, 2.67, -4.405], [-1.258, 8.901, -4.404], [1.262, 1.779, -4.404], [-3.776, 5.34, -4.403], [2.519, 2.674, -4.407], [-1.259, 1.78, -4.404], [-2.518, 6.233, -4.406], [-0.002, 6.232, -4.402], [2.518, 6.231, -4.406], [1.257, 5.34, -4.404], [-1.259, 5.34, -4.403], [-2.518, 7.121, -3.147], [1.259, 8.011, -3.147], [2.518, 3.561, -3.147], [-3.777, 8.011, -3.147], [0.0, 3.561, -3.147], [3.777, 4.451, -3.147], [0.0, 7.121, -3.147], [-1.259, 4.451, -3.147], [0.0, 0.0, -3.147], [-1.259, 8.011, -3.147], [-2.518, 3.561, -3.147], [1.259, 4.451, -3.147], [-1.259, 8.902, -1.888], [-2.518, 6.231, -1.888], [3.777, 5.341, -1.888], [2.518, 2.67, -1.888], [1.259, 5.341, -1.888], [0.0, 2.67, -1.888], [-3.777, 5.341, -1.888], [0.0, 6.231, -1.888], [1.259, 1.78, -1.888], [0.0, 9.792, -1.888], [-1.259, 5.341, -1.888], [2.518, 6.231, -1.888], [0.0, 0.0, -0.629], [-1.259, 8.011, -0.629], [0.0, 3.561, -0.629], [3.777, 4.451, -0.629], [-2.518, 3.561, -0.629], [1.259, 4.451, -0.629], [-2.518, 7.121, -0.629], [1.259, 8.011, -0.629], [2.518, 3.561, -0.629], [1.259, 0.89, -0.629], [0.0, 7.121, -0.629], [-1.259, 4.451, -0.629], [1.259, 1.78, 0.629], [0.0, 9.792, 0.629], [1.259, 5.341, 0.629], [0.0, 2.67, 0.629], [-1.259, 5.341, 0.629], [2.518, 6.231, 0.629], [-1.259, 8.902, 0.629], [-2.518, 6.231, 0.629], [-1.259, 1.78, 0.629], [2.518, 2.67, 0.629], [-3.777, 5.341, 0.629], [0.0, 6.231, 0.629], [2.518, 3.561, 1.888], [1.259, 0.89, 1.888], [-2.518, 3.561, 1.888], [1.259, 4.451, 1.888], [0.0, 7.121, 1.888], [-1.259, 4.451, 1.888], [0.0, 0.0, 1.888], [-1.259, 8.011, 1.888], [0.0, 3.561, 1.888], [3.777, 4.451, 1.888], [-2.518, 7.121, 1.888], [1.259, 8.011, 1.888], [-1.259, 1.78, 3.147], [2.518, 2.67, 3.147], [-1.259, 5.341, 3.147], [2.518, 6.231, 3.147], [-3.777, 5.341, 3.147], [0.0, 6.231, 3.147], [1.259, 1.78, 3.147], [0.0, 9.792, 3.147], [1.259, 5.341, 3.147], [0.0, 2.67, 3.147], [-1.259, 8.902, 3.147], [-2.518, 6.231, 3.147], [0.006, 0.0, 4.403], [-0.002, 7.122, 4.402], [-2.515, 7.12, 4.404], [-2.515, 3.561, 4.404], [1.257, 4.45, 4.404], [2.517, 3.562, 4.402], [1.259, 8.008, 4.401], [-1.256, 4.451, 4.404], [0.0, 3.558, 4.406], [-1.259, 8.013, 4.404], [3.78, 4.447, 4.401], [-3.772, 8.013, 4.404], [-3.775, 5.337, 5.659], [2.52, 6.228, 5.658], [0.003, 6.235, 5.659], [0.002, 9.792, 5.659], [-1.26, 8.903, 5.661], [-2.516, 6.23, 5.662], [-0.0, 2.667, 5.661], [-1.255, 5.34, 5.662], [-1.258, 1.773, 5.661], [1.259, 5.338, 5.661], [1.263, 1.78, 5.664], [2.519, 2.677, 5.662], [-0.001, 7.126, 6.917], [1.26, 8.008, 6.919], [-2.516, 3.562, 6.916], [-1.261, 8.008, 6.916], [-0.002, 3.562, 6.918], [1.257, 4.446, 6.92], [-3.774, 8.006, 6.921], [-1.259, 4.45, 6.921], [0.002, 0.001, 6.918], [3.778, 4.446, 6.922], [2.517, 3.564, 6.923], [-2.517, 7.12, 6.921], [0.003, 6.217, 8.146], [2.516, 6.216, 8.148], [1.259, 5.359, 8.148], [1.255, 1.799, 8.147], [-0.001, 2.655, 8.148], [-3.775, 5.357, 8.149], [-1.259, 8.92, 8.145], [-1.253, 5.359, 8.153], [2.516, 2.65, 8.149], [0.001, 9.773, 8.147], [-1.26, 1.801, 8.148], [-2.514, 6.209, 8.151], [0.004, 6.818, 9.056], [2.521, 6.809, 9.065], [-0.003, 3.247, 9.065], [1.255, 1.204, 9.06], [1.259, 8.319, 9.062], [-1.254, 4.76, 9.068], [1.259, 4.765, 9.066], [3.778, 4.762, 9.06], [-1.259, 8.323, 9.06], [0.002, 10.372, 9.062], [2.511, 3.243, 9.066], [-2.506, 6.806, 9.066], [0.273, 7.13, 11.945], [-3.083, 8.316, 11.948], [-1.404, 2.398, 11.952], [-0.197, 0.467, 12.867], [-1.873, 6.398, 12.886], [1.484, 5.22, 12.893], [2.607, 3.046, 13.251], [0.925, 8.977, 13.255], [-0.75, 4.231, 13.275], [0.09, 1.283, 15.239], [1.767, 6.034, 15.247], [-1.589, 7.221, 15.244], [2.295, 2.192, 15.905], [0.617, 8.125, 15.909], [-1.058, 3.379, 15.896], [1.14, 4.256, 16.65], [-0.539, 10.192, 16.646], [-2.216, 5.444, 16.648], [-3.054, 8.421, 18.486], [0.303, 7.235, 18.486], [-1.375, 2.488, 18.485], [-0.227, 0.396, 19.197], [-1.905, 6.329, 19.198], [1.452, 5.143, 19.198], [2.603, 3.052, 19.91], [0.924, 8.987, 19.911], [-0.754, 4.238, 19.911], [0.082, 1.281, 21.751], [-1.595, 7.215, 21.752], [1.761, 6.03, 21.749], [2.281, 2.163, 22.49], [0.603, 8.097, 22.494], [-1.079, 3.349, 22.502]]}, "structure_relaxed_in_r2scan": {"lattice_angstrom": [[5.035, 3.561, 0.0], [-5.035, 7.121, 0.0], [-0.82, -1.378, 39.792]], "species": ["Se", "Se", "Se", "Se", "Se", "Se", "Cu", "Cu", "Cu", "Se", "Se", "Se", "H", "H", "H", "H", "H", "H", "H", "H", "H", "H", "H", "H", "C", "C", "C", "C", "C", "C", "C", "C", "C", "C", "C", "C", "C", "C", "C", "C", "C", "C", "C", "C", "C", "C", "C", "C", "C", "C", "C", "C", "C", "C", "C", "C", "C", "C", "C", "C", "C", "C", "C", "C", "C", "C", "C", "C", "C", "C", "C", "C", "C", "C", "C", "C", "C", "C", "C", "C", "C", "C", "C", "C", "C", "C", "C", "C", "C", "C", "C", "C", "C", "C", "C", "C", "C", "C", "C", "C", "C", "C", "C", "C", "C", "C", "C", "C", "C", "C", "C", "C", "C", "C", "C", "C", "C", "C", "C", "C", "C", "C", "C", "C", "C", "C", "C", "C", "C", "C", "C", "C", "C", "C", "C", "C", "C", "C", "C", "C", "C", "C", "C", "C", "C", "C", "C", "C", "C", "C", "C", "C", "C", "C", "C", "C", "C", "C", "C", "C", "C", "C", "C", "C", "C", "C", "C", "C", "C", "C", "C", "C", "C", "C", "C", "C", "C", "C", "C", "C", "C", "C", "C", "C", "C", "C", "C", "C", "C", "C", "C", "C", "C", "C", "C", "C", "C", "C", "C", "C", "C", "C", "C", "C", "H", "H", "H", "H", "H", "H", "H", "H", "H", "H", "H", "H", "Se", "Se", "Se", "Cu", "Cu", "Cu", "Se", "Se", "Se", "Se", "Se", "Se", "Cu", "Cu", "Cu", "Se", "Se", "Se", "Se", "Se", "Se", "Cu", "Cu", "Cu", "Se", "Se", "Se", "Se", "Se", "Se", "Cu", "Cu", "Cu"], "cartesian_positions_angstrom": [[1.976, 5.592, -16.523], [0.294, 0.843, -16.527], [-1.389, 6.784, -16.518], [-0.546, 3.775, -14.41], [1.132, 8.508, -14.356], [2.81, 2.577, -14.366], [2.26, 6.367, -14.124], [0.569, 1.633, -14.128], [-1.103, 7.561, -14.112], [-3.254, 6.888, -13.173], [0.109, 5.685, -13.181], [3.466, 4.501, -13.163], [2.525, 6.807, -10.336], [1.254, 1.198, -10.333], [-1.253, 4.777, -10.336], [1.267, 4.769, -10.336], [1.264, 8.338, -10.332], [0.001, 3.25, -10.336], [0.007, 6.801, -10.333], [-1.264, 8.332, -10.332], [-2.513, 6.806, -10.325], [0.001, 10.368, -10.325], [2.51, 3.25, -10.332], [3.781, 4.764, -10.33], [2.523, 6.217, -9.416], [1.267, 5.358, -9.418], [1.255, 1.795, -9.418], [0.002, 2.657, -9.418], [-1.252, 5.362, -9.414], [0.007, 6.212, -9.414], [-3.774, 5.365, -9.411], [2.513, 2.652, -9.418], [-2.513, 6.211, -9.412], [-0.0, 9.772, -9.411], [-1.261, 8.923, -9.413], [-1.255, 1.799, -9.416], [1.26, 8.01, -8.184], [-1.255, 4.447, -8.185], [-3.776, 8.007, -8.185], [-2.516, 3.567, -8.182], [0.004, 7.123, -8.183], [1.264, 4.447, -8.185], [0.0, 10.686, -8.182], [2.52, 3.561, -8.184], [3.777, 4.448, -8.185], [0.004, 3.566, -8.184], [-2.516, 7.124, -8.183], [-1.256, 8.007, -8.184], [1.26, 1.779, -6.923], [2.521, 6.229, -6.925], [-1.256, 5.338, -6.922], [0.004, 6.229, -6.921], [3.779, 5.337, -6.922], [1.26, 8.903, -6.924], [2.519, 2.671, -6.921], [-0.001, 9.791, -6.923], [1.264, 5.337, -6.923], [-2.515, 6.229, -6.923], [0.001, 2.67, -6.924], [-1.259, 8.9, -6.925], [0.001, 0.001, -5.665], [2.519, 3.562, -5.663], [0.002, 3.56, -5.664], [-2.516, 7.121, -5.666], [-3.775, 8.01, -5.664], [-0.001, 7.12, -5.662], [3.778, 4.451, -5.661], [2.518, 7.121, -5.667], [1.259, 8.01, -5.666], [1.26, 4.45, -5.664], [-1.258, 4.449, -5.662], [-1.259, 8.012, -5.666], [0.001, 9.792, -4.407], [0.003, 2.669, -4.406], [-1.257, 8.902, -4.406], [1.261, 1.78, -4.406], [-3.775, 5.341, -4.406], [2.519, 2.67, -4.405], [-1.258, 1.783, -4.404], [-2.519, 6.233, -4.406], [-0.001, 6.228, -4.404], [2.518, 6.232, -4.407], [1.26, 5.342, -4.406], [-1.262, 5.342, -4.405], [-2.518, 7.121, -3.147], [1.259, 8.011, -3.147], [2.518, 3.561, -3.147], [-3.777, 8.011, -3.147], [0.0, 3.561, -3.147], [3.777, 4.451, -3.147], [0.0, 7.121, -3.147], [-1.259, 4.451, -3.147], [0.0, 0.0, -3.147], [-1.259, 8.011, -3.147], [-2.518, 3.561, -3.147], [1.259, 4.451, -3.147], [-1.259, 8.902, -1.888], [-2.518, 6.231, -1.888], [3.777, 5.341, -1.888], [2.518, 2.67, -1.888], [1.259, 5.341, -1.888], [0.0, 2.67, -1.888], [-3.777, 5.341, -1.888], [0.0, 6.231, -1.888], [1.259, 1.78, -1.888], [0.0, 9.792, -1.888], [-1.259, 5.341, -1.888], [2.518, 6.231, -1.888], [0.0, 0.0, -0.629], [-1.259, 8.011, -0.629], [0.0, 3.561, -0.629], [3.777, 4.451, -0.629], [-2.518, 3.561, -0.629], [1.259, 4.451, -0.629], [-2.518, 7.121, -0.629], [1.259, 8.011, -0.629], [2.518, 3.561, -0.629], [1.259, 0.89, -0.629], [0.0, 7.121, -0.629], [-1.259, 4.451, -0.629], [1.259, 1.78, 0.629], [0.0, 9.792, 0.629], [1.259, 5.341, 0.629], [0.0, 2.67, 0.629], [-1.259, 5.341, 0.629], [2.518, 6.231, 0.629], [-1.259, 8.902, 0.629], [-2.518, 6.231, 0.629], [-1.259, 1.78, 0.629], [2.518, 2.67, 0.629], [-3.777, 5.341, 0.629], [0.0, 6.231, 0.629], [2.518, 3.561, 1.888], [1.259, 0.89, 1.888], [-2.518, 3.561, 1.888], [1.259, 4.451, 1.888], [0.0, 7.121, 1.888], [-1.259, 4.451, 1.888], [0.0, 0.0, 1.888], [-1.259, 8.011, 1.888], [0.0, 3.561, 1.888], [3.777, 4.451, 1.888], [-2.518, 7.121, 1.888], [1.259, 8.011, 1.888], [-1.259, 1.78, 3.147], [2.518, 2.67, 3.147], [-1.259, 5.341, 3.147], [2.518, 6.231, 3.147], [-3.777, 5.341, 3.147], [0.0, 6.231, 3.147], [1.259, 1.78, 3.147], [0.0, 9.792, 3.147], [1.259, 5.341, 3.147], [0.0, 2.67, 3.147], [-1.259, 8.902, 3.147], [-2.518, 6.231, 3.147], [-0.002, -0.0, 4.404], [-0.001, 7.122, 4.404], [-2.52, 7.122, 4.404], [-2.52, 3.564, 4.402], [1.258, 4.45, 4.406], [2.516, 3.561, 4.405], [1.256, 8.012, 4.405], [-1.26, 4.449, 4.405], [0.0, 3.561, 4.405], [-1.261, 8.008, 4.404], [3.775, 4.449, 4.405], [-3.78, 8.01, 4.405], [-3.776, 5.342, 5.664], [2.52, 6.234, 5.66], [0.001, 6.233, 5.663], [-0.0, 9.793, 5.664], [-1.259, 8.9, 5.662], [-2.516, 6.232, 5.662], [0.0, 2.67, 5.662], [-1.257, 5.341, 5.661], [-1.259, 1.78, 5.663], [1.261, 5.343, 5.664], [1.26, 1.778, 5.663], [2.518, 2.671, 5.663], [0.003, 7.126, 6.922], [1.262, 8.008, 6.923], [-2.517, 3.562, 6.922], [-1.258, 8.007, 6.922], [0.002, 3.565, 6.921], [1.262, 4.446, 6.923], [-3.776, 8.005, 6.922], [-1.26, 4.445, 6.92], [0.0, 0.002, 6.925], [3.777, 4.445, 6.922], [2.52, 3.562, 6.924], [-2.516, 7.123, 6.923], [0.001, 6.214, 8.151], [2.522, 6.212, 8.152], [1.261, 5.364, 8.148], [1.261, 1.794, 8.15], [0.004, 2.65, 8.147], [-3.776, 5.356, 8.157], [-1.255, 8.917, 8.155], [-1.257, 5.359, 8.152], [2.52, 2.647, 8.153], [0.004, 9.771, 8.155], [-1.256, 1.8, 8.149], [-2.518, 6.212, 8.154], [0.003, 6.811, 9.063], [2.525, 6.803, 9.068], [-0.0, 3.234, 9.068], [1.261, 1.2, 9.065], [1.255, 8.319, 9.07], [-1.255, 4.764, 9.068], [1.263, 4.77, 9.064], [3.778, 4.769, 9.066], [-1.258, 8.324, 9.072], [0.006, 10.362, 9.073], [2.52, 3.234, 9.073], [-2.518, 6.808, 9.07], [0.278, 7.132, 11.877], [-3.074, 8.307, 11.885], [-1.401, 2.385, 11.893], [-0.189, 0.511, 12.83], [-1.862, 6.441, 12.845], [1.484, 5.265, 12.84], [2.609, 3.118, 13.078], [0.93, 9.05, 13.088], [-0.749, 4.293, 13.122], [0.096, 1.304, 15.217], [1.768, 6.056, 15.221], [-1.586, 7.245, 15.225], [2.295, 2.187, 15.902], [0.619, 8.121, 15.904], [-1.05, 3.392, 15.824], [1.135, 4.23, 16.568], [-0.542, 10.164, 16.57], [-2.214, 5.412, 16.566], [-3.042, 8.377, 18.564], [0.316, 7.191, 18.562], [-1.362, 2.446, 18.565], [-0.219, 0.387, 19.244], [-1.894, 6.315, 19.234], [1.46, 5.132, 19.24], [2.605, 3.071, 19.923], [0.928, 9.005, 19.922], [-0.753, 4.255, 19.925], [0.102, 1.296, 21.921], [-1.572, 7.225, 21.918], [1.786, 6.039, 21.918], [2.312, 2.171, 22.522], [0.634, 8.103, 22.528], [-1.056, 3.338, 22.604]]}}], "notes_on_the_results": {"notes": ["at hole barriers under 0.59 eV the Fermi level is inside r²SCAN's own valence band, whose holes may hold the barrier up"]}, "run_times": ["structure search with the learned potential PET-MAD, 3 runs (150 to 249 atoms): 1,158 to 1,542 s each on 16 vCPUs (AMD EPYC).", "r²SCAN relaxation in our DFT code, 2 runs (150 to 249 atoms): 150 to 285 s each on 16 vCPUs (AMD EPYC, Intel Xeon).", "r²SCAN single point in our DFT code, 2 runs (150 to 249 atoms): 539 to 571 s each on 16 vCPUs (AMD EPYC)."]}